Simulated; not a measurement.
{"formula": "Ge", "space_group": "Fd-3m", "property": "formation and cohesive energy", "units": {"cohesive energy": "eV per atom"}, "notes": ["The measured volume is a single paper's, mostly at room temperature, and other papers' can differ from it by 1 or 2%.", "These energies are for 0 K, without zero-point motion, and without spin–orbit coupling unless their method names it.", "The starting structure is a measured one from the Crystallography Open Database, with 2 atoms in the primitive cell.", "A method without structure_from relaxed the crystal itself. Its time sums all of its runs on this crystal, with any search of magnetic orders. A method with structure_from starts from that ground state, whose runs its time leaves out, and so does one with relaxed_again_from, which then relaxes the crystal by its own method. Runs on elements and free atoms, which many crystals share, are mostly left out too. Machines differ, so like runs' times can differ severalfold. K-points are counted before symmetry."], "calculated": {"meta-GGAs": [{"method": "r²SCAN", "program": "our DFT code", "values": {"cohesive energy": 3.88}, "vCPU_hours": 0.018, "longest_run": "Our DFT code, r²SCAN single point with band energies (2 atoms, 8×8×8 k-mesh, bands at 96 k-points): 4 s on 4 vCPUs (Intel Xeon)"}, {"method": "r²SCAN", "program": "VASP 6.6.1", "values": {"cohesive energy": 3.87}}, {"method": "r²SCAN+rVV10", "program": "our DFT code", "values": {"cohesive energy": 4.06}, "vCPU_hours": 0.032, "longest_run": "Our DFT code, r²SCAN+rVV10 single point (2 atoms, 6×6×6 k-mesh, spin-polarised): 10 s on 4 vCPUs (Intel Xeon)"}]}}